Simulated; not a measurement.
{"formula": "Lu2Ge2O7", "space_group": "P-1", "property": "band gap", "method": {"name": "HSE06, without phonons or spin–orbit coupling, but for the values that name the coupling", "program": "dft", "known_error": "In our tests on crystals other than halides to which it gave 4 to 6 eV, HSE06 missed 14 measured band gaps by 0.4 eV on average, nearly always too narrow, and 28 edges of absorption by as much, either way."}, "notes": ["HSE06's band edges were sought on its k-mesh, at points where the ground state's bands lie at or near their edges, and where its own levels pointed to a narrower gap. So a place that symmetry doesn't fix is usually taken from those bands, and is only rough.", "Coordinates of k are in the reciprocal axes of the conventional cell."], "values": {"band_gap_eV": 5.31, "gap_type": "indirect", "valence_top_at": "near k = (−0.21, 0.14, 0.35)", "conduction_bottom_at": "Γ", "least_direct_gap_eV": 5.42, "least_direct_gap_at": "Γ", "band_gap_with_spin_orbit_eV": 5.3}, "structure": {"cell": {"a": 6.583, "b": 6.795, "c": 6.824, "alpha": 83.87, "beta": 63.16, "gamma": 82.19}, "sites": [["Lu", "2i", 0.2313, 0.4462, 0.2434], ["Lu", "2i", 0.2447, 0.8444, 0.8366], ["Ge", "2i", 0.2302, 0.9387, 0.3514], ["Ge", "2i", 0.298, 0.3336, 0.7299], ["O", "2i", 0.0385, 0.9008, 0.6403], ["O", "2i", 0.1369, 0.1613, 0.9271], ["O", "2i", 0.1435, 0.4632, 0.5959], ["O", "2i", 0.2555, 0.7657, 0.1692], ["O", "2i", 0.3516, 0.5114, 0.87], ["O", "2i", 0.3921, 0.1442, 0.2453], ["O", "2i", 0.4481, 0.7937, 0.4518]], "relaxed_in": "r²SCAN", "starting_structure": "a calculated one from the Open Quantum Materials Database"}, "ground_state": {"method": "r²SCAN", "program": "dft", "energy_above_hull_meV_per_atom": 46, "band_gap_eV": 4.15, "magnetic_order": "none"}, "notes_on_the_results": {"notes": ["The gap with spin–orbit coupling is HSE06's, less the 0.01 eV that the coupling takes from the gap in r²SCAN on this structure.", "The remaining notes are on the crystal's structure and ground state.", "The crystal's relaxation began in space group P1 with 22 atoms in the primitive cell, and ended within 0.03 Å of the higher symmetry of space group P-1.", "The crystal lies 46 meV per atom above another structure of this formula, one built by analogy with a form of Ho₂Ge₂O₇, in space group Fd-3m.", "Another structure of this formula, a measured one (COD 1563634) in space group P4_12_12, lies 28 meV per atom below the crystal."]}, "run_times": {"this_property": ["HSE06 single point with band energies (22 atoms, 3×3×3 k-mesh, bands at 8 k-points): 33 s on 16 vCPUs (AMD EPYC).", "r²SCAN+SOC single point with band energies (22 atoms, 36 k-points, with a search for the band edges over many further k-points): 25 s on 16 vCPUs (AMD EPYC).", "Together these used 15 vCPU-minutes.", "Of these, the runs added for a study of the band edges with spin–orbit coupling (methods run: r²SCAN+SOC) used 6.7 vCPU-minutes.", "A calculation may also rest on runs that weren't added for it."]}}